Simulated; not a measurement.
{"material": "amorphous Mo₇₁Zr₂₉", "family": "amorphous metals", "design": {"base": "Mo", "second": "Zr", "second_percent": 29, "third": null, "third_percent": 0, "fourth": null, "fourth_percent": 0}, "nominal_atomic_percent": {"Mo": 71.0, "Zr": 29.0}, "method": "One cell of this glass, which learned potentials quenched from the melt and DFT then relaxed. One cell's values scatter about the glass's. So fast a quench leaves more disorder than a real glass has, and the composition may really crystallise or unmix. VASP then calculated the cells in r²SCAN at one k-point, without spin. A cell counts as relaxed if no force is over 0.15 eV/Å. For the moduli, our DFT code relaxed the atoms of this cell further, to a tolerance of 0.01 eV/Å, in r²SCAN at one k-point, at VASP's volume and with spin treated as in VASP. No atom moved by more than 0.02 Å. Our DFT code then relaxed the atoms again under each of six strains, at ±1%. A cell gives no moduli if an atom then moves by over 0.15 Å. One k-point is coarse for a metal, so a finer mesh could move the moduli either way. The moduli are Voigt's averages, an upper bound. Neighbours are counted within the mean of their solid-angle shells, and their means are over the atoms. The mean bond length averages each kind of bond's median. The formation energy is from the elements' crystals and molecules, whose runs had their own cutoff and k-meshes, with no correction.", "check_against_measurements": {"summary": "Against measurements on amorphous metals, this method's mean error, and its root-mean-square error in a change, were: density 3% high and 9% (31 cases); Young's modulus 9% low and 17% (58 cases, and 2 with no value). Over amorphous materials of all sorts, they were 1% high and 2% for 50 bond lengths, and 1% high and 13% for 53 coordination numbers. No formation energy or thermal conductivity was compared. Magnetisations were compared almost only for alloys rich in Fe, Co and Ni. The spins start parallel, so a dilute alloy can keep a moment here and really be no ferromagnet, as Co₄₅Y₅₅ did, with 0.12 T. Moduli for which DFT relaxed the atoms under strain, as here, weren't compared with measurements. In those that were, a learned potential proposed how the atoms shift, which relaxes them less fully, and so gives stiffer values. So this record's method is probably further below measured moduli, on average, than that comparison shows.", "properties": {"density": {"bar": "missed, with an error in a change of 9%, against a bar of 5.5% and 80% for predicting no change", "least_change_taken_as_resolved": "10%"}, "Young's modulus": {"bar": "unchecked", "least_change_taken_as_resolved": "22%"}}}, "atoms_in_the_cell": {"Mo": 71, "Zr": 29}, "density_g_per_cm3": 8.709, "youngs_modulus_gpa": 88.629, "mean_coordination": 12.82, "mean_bond_length_angstrom": 2.983, "formation_energy_ev_per_atom": 0.212, "bulk_modulus_gpa": 172.436, "shear_modulus_gpa": 31.332, "failures": [], "structure_from_the_learned_potential": {"cubic_cell_side_angstrom": 12.179, "positions_angstrom": {"Mo": [[4.199, 8.492, 5.546], [3.126, 6.179, 2.347], [4.384, 0.44, 10.425], [3.239, 6.781, 7.686], [10.614, 4.752, 6.465], [5.428, 10.953, 6.682], [8.347, 4.163, 7.705], [9.394, 7.07, 7.536], [10.393, 11.078, 3.203], [9.819, 2.209, 7.977], [3.173, 11.411, 4.905], [4.43, 3.729, 3.44], [7.808, 1.123, 9.759], [10.783, 3.161, 0.433], [4.445, 11.851, 2.273], [1.543, 7.953, 0.432], [8.015, 5.89, 9.879], [11.577, 6.952, 5.51], [7.296, 8.245, 9.173], [10.379, 8.115, 3.209], [11.228, 9.259, 7.416], [0.571, 2.426, 2.081], [6.969, 8.669, 5.868], [6.441, 11.115, 9.116], [10.396, 1.52, 2.833], [8.753, 3.361, 10.701], [5.608, 10.333, 4.053], [7.844, 0.53, 7.173], [11.402, 2.791, 5.152], [0.627, 9.415, 9.635], [8.394, 9.992, 7.582], [0.257, 6.498, 10.898], [5.819, 9.771, 1.419], [3.083, 0.204, 7.307], [0.109, 9.738, 1.735], [12.162, 0.455, 0.594], [9.717, 9.123, 5.417], [11.428, 10.387, 11.567], [2.196, 9.123, 7.277], [4.972, 8.779, 8.114], [7.958, 9.152, 3.383], [8.479, 6.342, 2.114], [5.217, 9.395, 10.844], [2.915, 3.682, 1.288], [4.257, 3.401, 10.948], [6.663, 2.106, 11.774], [9.616, 5.483, 12.119], [3.335, 10.584, 9.086], [7.96, 10.303, 10.849], [0.813, 11.211, 7.328], [1.865, 7.165, 5.271], [4.301, 7.783, 0.483], [6.415, 3.92, 9.459], [2.842, 5.671, 11.843], [0.306, 7.048, 8.152], [8.553, 3.138, 1.52], [2.821, 2.331, 9.113], [0.537, 5.246, 1.114], [6.062, 3.601, 6.243], [6.076, 11.83, 12.115], [7.929, 11.304, 5.089], [10.906, 1.554, 10.456], [10.968, 7.426, 0.84], [2.961, 1.638, 3.187], [0.65, 7.158, 2.942], [2.116, 5.162, 9.507], [1.561, 11.724, 2.481], [5.352, 2.226, 1.674], [4.189, 4.343, 8.027], [2.925, 1.166, 0.387], [2.715, 8.001, 10.053]], "Zr": [[10.528, 4.772, 3.102], [4.107, 5.545, 5.243], [5.036, 6.434, 10.114], [2.792, 10.532, 0.012], [6.339, 6.254, 7.262], [9.184, 9.774, 1.035], [5.621, 1.131, 4.8], [1.394, 4.369, 3.918], [8.715, 2.425, 5.133], [0.241, 1.938, 7.875], [1.284, 4.715, 6.966], [10.906, 4.772, 9.384], [0.471, 9.732, 4.729], [1.054, 3.152, 11.229], [7.534, 0.2, 2.498], [5.442, 1.678, 8.085], [7.307, 7.632, 0.017], [8.548, 6.353, 5.011], [3.117, 2.507, 5.916], [5.892, 4.923, 0.635], [10.012, 8.092, 10.142], [10.23, 11.448, 9.177], [9.215, 0.548, 0.063], [3.092, 9.096, 2.871], [1.236, 0.07, 10.098], [5.846, 7.27, 3.154], [6.994, 4.123, 3.535], [10.447, 11.987, 6.029], [0.741, 0.783, 4.787]]}}, "structure_relaxed_by_dft": {"cubic_cell_side_angstrom": 12.172, "positions_angstrom": {"Mo": [[3.997, 8.621, 5.48], [3.158, 6.157, 2.373], [4.212, 0.53, 10.476], [3.194, 6.72, 7.737], [10.648, 4.702, 6.367], [5.352, 10.988, 6.737], [8.384, 4.196, 7.626], [9.311, 7.138, 7.515], [10.432, 11.077, 3.165], [9.888, 2.243, 7.869], [3.225, 11.265, 4.92], [4.504, 3.698, 3.408], [7.829, 1.065, 9.778], [10.808, 3.17, 0.469], [4.496, 11.766, 2.276], [1.53, 7.891, 0.458], [7.991, 5.832, 9.868], [11.532, 6.994, 5.541], [7.269, 8.26, 9.096], [10.365, 8.144, 3.172], [11.222, 9.244, 7.495], [0.648, 2.431, 2.131], [6.936, 8.736, 5.925], [6.403, 11.087, 9.065], [10.44, 1.499, 2.808], [8.776, 3.311, 10.738], [5.678, 10.289, 4.029], [7.782, 0.878, 7.222], [11.487, 2.72, 5.155], [0.596, 9.408, 9.806], [8.338, 10.118, 7.557], [0.246, 6.486, 10.937], [5.868, 9.722, 1.369], [2.972, 0.191, 7.371], [0.089, 9.766, 1.73], [0.048, 0.513, 0.637], [9.704, 9.158, 5.446], [11.355, 10.482, 11.546], [2.091, 9.075, 7.342], [4.881, 8.734, 8.042], [7.991, 9.163, 3.38], [8.462, 6.332, 2.112], [5.21, 9.356, 10.789], [2.985, 3.648, 1.27], [4.288, 3.378, 10.921], [6.651, 2.052, 11.723], [9.576, 5.46, 12.15], [3.298, 10.533, 9.116], [7.954, 10.377, 10.86], [0.757, 11.192, 7.384], [1.821, 7.18, 5.284], [4.331, 7.734, 0.478], [6.491, 3.834, 9.378], [2.872, 5.639, 11.83], [0.207, 7.032, 8.113], [8.549, 3.078, 1.556], [2.744, 2.56, 8.985], [0.521, 5.218, 1.126], [6.16, 3.527, 6.201], [6.017, 11.791, 12.058], [7.916, 11.323, 5.145], [10.904, 1.559, 10.44], [10.965, 7.453, 0.767], [3.041, 1.594, 3.213], [0.62, 7.165, 2.932], [2.054, 5.148, 9.522], [1.615, 11.671, 2.52], [5.403, 2.151, 1.692], [4.249, 4.352, 7.966], [2.917, 1.091, 0.415], [2.704, 7.981, 10.071]], "Zr": [[10.525, 4.789, 3.136], [4.068, 5.578, 5.249], [5.075, 6.395, 10.096], [2.759, 10.482, 0.029], [6.321, 6.262, 7.258], [9.153, 9.749, 1.002], [5.663, 1.099, 4.804], [1.434, 4.351, 3.91], [8.754, 2.465, 4.992], [0.261, 1.895, 7.872], [1.256, 4.721, 6.913], [10.867, 4.821, 9.389], [0.473, 9.721, 4.729], [1.082, 3.13, 11.25], [7.552, 0.135, 2.487], [5.291, 1.595, 8.14], [7.327, 7.625, 12.094], [8.534, 6.351, 5.029], [3.156, 2.519, 5.944], [6.057, 4.866, 0.539], [9.941, 8.127, 10.133], [10.277, 11.472, 9.141], [9.264, 0.54, 0.105], [3.067, 9.055, 2.839], [1.237, 0.1, 10.116], [5.823, 7.251, 3.181], [7.007, 4.23, 3.536], [10.411, 12.009, 6.002], [0.796, 0.739, 4.794]]}}, "run_times": ["tight r²SCAN relaxation in our DFT code, 6 runs (100 atoms): 34 to 73 s each on 16 vCPUs (AMD EPYC, Intel Xeon).", "r²SCAN relaxations in our DFT code at a strain of each sign, 32 runs (100 atoms): 58 to 214 s each on 16 vCPUs (AMD EPYC, Intel Xeon)."]}